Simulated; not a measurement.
{"title": "Solution and diffusion of C in amorphous Ta₅₀Si₂₀N₃₀", "host": "amorphous Ta₅₀Si₂₀N₃₀", "guest": "C", "method": "Plane-wave PAW DFT in VASP 6.6.1, as means over periodic cells of 100 to 120 atoms that learned potentials quenched. The learned potential PET-MAD-S 1.6 mapped the guest's sites and hops. r²SCAN chose among them, and relaxed the lowest site and the highest saddle. PBEsol and RPBE are single points on those structures, scaled to their own volumes of the host, and may themselves prefer others. The searches, relaxations and vibrations used 400 eV, the k-point (¼, ¼, ¼), Gaussian smearing of 0.15 eV and, for most elements, cheaper PAW files. The final single points used 500 eV, a shifted 2×2×2 mesh and smearing of 0.1 eV, extrapolated to none, with the files C_GW_new, N_GW_new, Si, Ta_pv. Atoms were moved without spin. r²SCAN's final run was repeated from starting moments for the glass alone, and for another structure if that or a rough test of its own gained over 0.01 eV. The lower counts, and the other methods have no spin. r²SCAN favours moments, so a few μB in a cell needn't mean that the real glass is magnetic. The potential's own forces on the glass alone were subtracted from it, and we added weak springs against the glass's rearrangements, which it puts too low. Sites and tops were ranked by DFT's single points, less the potential's estimate of their further relaxation, and it also chose the steps of DFT's relaxations. The highest saddle was converged on DFT's forces, has a negative curvature along its mode, and was relaxed to both sides. The energies of the other sites and tops are r²SCAN's single points at structures that the potential relaxed, and so are too high, and can lie over the converged saddle. The chain's neighbours and jumps are all the potential's, and its sample of places is spread evenly over the potential's ranking.", "lab_check": "This sort of case hasn't been checked against measurements. For H in metallic glasses, the same calculation mostly gave barriers that were too high, by 30 to 80%, and too low a D.", "known_errors": "Six cells with H, O or F were repeated in r²SCAN in four ways: on a 3×3×3 mesh, at 600 eV with more exact PAW files, relaxed on the final settings, and in a second program (our DFT code). The activation energy of diffusion moved by at most 0.08 eV or 6%, and the solution energy by at most 0.03 eV or 14% for H, and 0.11 eV or 3% for O and F. The search can err by more. A harder map, from another seed, changed neither energy in three cells with H. In six with O or F it left the solution energy alone, and changed the activation energy by −7 to +3%, or once by −13% through a fall of the glass's own. In three with Cl it moved the solution energy by −0.9 to +0.2 eV (up to 70%), and the activation energy by −8 to +39%. Relaxing four more sites in DFT gave a lower total energy in 2 of 12 cells with O or F, by 8 and 24% of the activation energy, perhaps through falls of the glass's own. No other guest had these tests. They came before a further search, with the guest in each host atom's place, which a cell names if it had it. Between the cells of one glass, the activation energy of diffusion has a standard deviation of about 15%. The solution energy's is 0.06 eV for H in alloys and 0.2 eV in nitrides and carbides (of a typical 0.4 eV), 0.2 to 0.3 eV for N, O and F (about 10%), 0.3 to 0.4 eV for B, C and Cl (35 to 50%), and 0.2, 0.45 and 0.7 eV for He, S and Ar (about 20%). Br's is 0.7 eV, as large as its typical value. A smaller difference between two hosts may be chance.", "the_host": {"cells": "3 periodic cells with no surface, chosen from four or five for a low energy and no strong Bragg peak, though so small a cell can be partly ordered or demixed. Learned potentials quenched them from the melt (NEP89, under 1 GPa, at about 9, 30 and 100 K/ps), with springs to keep hot anions from pairing. The learned PET-MAD-S 1.6 annealed each briefly and kept whichever of 750 or more local disturbances, swaps of unlike atoms among them, lowered it, and r²SCAN relaxed it to about zero stress, in our DFT code, which also gave its density and modulus. Such a glass can still settle further, and a deposited film can be more porous, less pure or crystalline.", "atoms_in_a_cell": {"N": 33, "Si": 22, "Ta": 55}, "density_g_cm3": 12.28, "rough_bulk_modulus_GPa": 220.0, "N_within_2.2_Å_of_a_Si_by_cell": [0.1, 0.2, 0.1], "caveat": "So fast a quench may leave Si with fewer N than a real film has."}, "definitions": "The guest is one added, neutral atom in a cell of fixed size. No atom is taken out, so a slow reaction with the film could end lower. Its solution energy is that of the lowest site found, over the glass and one atom's share of diamond, in the same method. The activation energy of permeation is that of the highest saddle on the lowest chain of hops found that repeats without end, in whichever direction is easiest, from the same zero, and can be negative. That of diffusion is the difference of the two. Both are for a dilute guest that has found the lowest site, with no pores, surfaces or other guests, and none of the three includes vibrations. A chain restores the glass once in each period, so any easier way that leaves it changed, as by trading places with its atoms, is missed. Sites at which the potential shows that the glass has had a fall of its own aren't used. Where DFT still finds that the glass's moves at the site or the saddle lower it without the guest, that energy counts from the lower glass. The guest's own damage can hide such a fall, and none is taken out of the total energies of the chain and the other places. Vibrations are the guest's own, harmonic, with the host held, and at the saddle the two highest count. All three can be real there, since the unstable mode also moves the host. A zero-point term is to be added to its energy. D can be off by several orders of magnitude, and by most when cold. It's the chain's mean squared jump times the quantum harmonic rate from the lowest site over the highest saddle, with no tunnelling, no other sites filled and no other saddles. Its mean over the cells is geometric. A partial volume comes from the rise in pressure and the host's rough bulk modulus, and so does the estimated change at a relaxed volume, which isn't included in any value. Neighbours are at most 15% farther than the nearest atom, or 28% once each distance is divided by the sum of the two covalent radii. atoms_near gives the x, y and z from the guest, in Å, of the atoms within 3.4 Å. Charges are Bader's.", "means_over_the_cells": {"solution_energy_eV": {"r²SCAN": -0.56, "PBEsol": -0.51, "RPBE": -0.46}, "activation_energy_of_permeation_eV": {"r²SCAN": 2.16, "PBEsol": 2.09, "RPBE": 2.02}, "activation_energy_of_diffusion_eV": {"r²SCAN": 2.72, "PBEsol": 2.6, "RPBE": 2.48}, "zero-point_terms_eV": {"r²SCAN": {"activation_energy_of_diffusion": -0.02}}, "log10_of_D_in_m²_per_s": {"25 °C": {"r²SCAN": -52.5, "PBEsol": -50.4, "RPBE": -48.3, "spread": 4.2}, "100 °C": {"r²SCAN": -43.3, "PBEsol": -41.6, "RPBE": -39.9, "spread": 3.3}, "400 °C": {"r²SCAN": -26.9, "PBEsol": -25.9, "RPBE": -25.0, "spread": 1.8}}}, "methods_agree_on_the_sign_of": {"solution_energy": true, "activation_energy_of_permeation": true}, "methods'_spread_as_a_%_of_the_activation_energy_of_diffusion": 9, "by_cell": {"cell 1": {"search": "On the potential, 220 starts, 100 shakes of the lower sites and 290 rough paths gave sites at 161 places over 1 Å apart, and 32 saddles. No saddles were found to join 4 of the paths that were refined, which count by their highest points. In its further search for the lowest site, 999 starts had the guest in a host atom's place, and that atom in a hole beside it.", "solution_energy_eV": {"r²SCAN": -0.65, "PBEsol": -0.73, "RPBE": -0.6}, "activation_energy_of_permeation_eV": {"r²SCAN": 2.0, "PBEsol": 1.91, "RPBE": 1.87}, "activation_energy_of_diffusion_eV": {"r²SCAN": 2.65, "PBEsol": 2.64, "RPBE": 2.46}, "r²SCAN": {"lowest_site": {"neighbours_Å": "Ta 2.11, Ta 2.11, Ta 2.19, Ta 2.25, Ta 2.43, Ta 2.44", "charge_e": -1.81, "cell's_moment_μB": {"with_the_guest": 0.0, "glass_alone": 0.0}, "wavenumbers_per_cm": "413, 567, 728", "partial_volume_Å³": 3.0, "estimated_change_at_a_relaxed_volume_eV": -0.02, "host's_largest_move_Å": "Si 0.61", "without_the_guest": "the glass relaxes to another state, at +0.09 eV on the searches' settings", "atoms_near": "Ta 0.76 -1.21 1.55; Ta -0.99 1.55 -1.04; Ta 1.96 0.67 -0.73; Ta -1.87 -1.26 -0.05; Ta 0.21 -1.25 -2.07; Ta -0.01 1.78 1.67; N -2.78 0.44 -0.76; Si -2.03 0.07 2.34; Si 2.16 -2.18 -0.61; N -1.49 2.75 0.59; N -1.04 -2.73 -1.28; Si 2.57 0.63 1.96"}, "highest_saddle": {"neighbours_Å": "Ta 1.98, Si 1.99, Ta 2.05, Ta 2.23", "charge_e": -1.81, "cell's_moment_μB": {"with_the_guest": 0.0, "glass_alone": 0.0}, "wavenumbers_per_cm": "237i, 540, 883", "partial_volume_Å³": 6.6, "estimated_change_at_a_relaxed_volume_eV": -0.05, "host's_largest_move_Å": "Ta 0.46", "without_the_guest": "the glass relaxes back", "atoms_near": "Ta 1.53 -0.09 1.24; Si -0.63 -1.80 0.56; Ta -1.42 -0.35 -1.44; Ta 0.26 2.20 -0.23; Si 1.84 0.46 -1.57; N -1.19 1.77 -1.68; Ta 1.16 -2.16 -1.23; Si -2.64 -0.52 0.98; Ta -1.26 1.56 2.09; Si -2.52 1.97 -0.34; N 0.47 0.75 3.16"}, "total_energies_over_the_lowest_site's_on_the_searches'_settings_eV": {"an_even_sample_of_the_places": [["2 Si, 4 Ta", 1.31], ["1 Si, 5 Ta", 1.81], ["1 Si, 4 Ta", 2.18], ["1 Si, 4 Ta", 2.52], ["3 Si, 3 Ta", 2.91], ["1 N, 5 Ta", 3.15], ["1 N, 1 Si, 3 Ta", 3.16], ["2 Si, 3 Ta", 3.91], ["1 N, 1 Si, 5 Ta", 3.82], ["1 N, 4 Ta", 4.95]], "one_period_of_the_chain": [{"from": "1 Si, 4 Ta", "site_eV": 1.35, "jump_Å": 2.2, "through": "1 Si, 3 Ta", "converged_saddle_eV": 2.71}, {"from": "1 Si, 4 Ta", "site_eV": 1.53, "jump_Å": 1.4, "through": "1 Si, 3 Ta", "top_eV": 1.78}, {"from": "1 Si, 5 Ta", "site_eV": 1.81, "jump_Å": 0.5, "through": "1 Si, 5 Ta", "top_eV": 1.63}, {"from": "1 Si, 5 Ta", "site_eV": 1.43, "jump_Å": 1.8, "through": "1 Si, 3 Ta", "top_eV": 1.99}, {"from": "2 Si, 4 Ta", "site_eV": 1.61, "jump_Å": 1.8, "through": "1 Si, 3 Ta", "top_eV": 2.35}, {"from": "1 Si, 4 Ta", "site_eV": 1.82, "jump_Å": 0.5, "saddle": "none on the potential"}, {"from": "2 Si, 3 Ta", "site_eV": 2.19, "jump_Å": 2.8, "through": "2 Si, 1 Ta", "converged_saddle_eV": 2.62}, {"from": "3 Si, 2 Ta", "site_eV": 1.67, "jump_Å": 1.6, "through": "1 Si, 2 Ta", "top_eV": 2.65}, {"from": "2 Si, 3 Ta", "site_eV": 2.15, "jump_Å": 1.6, "through": "1 Si, 3 Ta", "top_eV": 2.26}, {"from": "1 Si, 4 Ta", "site_eV": 1.66, "jump_Å": 1.3, "saddle": "none on the potential"}, {"from": "6 Ta", "site_eV": 0.26, "jump_Å": 2.7, "through": "3 Ta", "top_eV": 3.01}, {"from": "1 Si, 5 Ta", "site_eV": 2.03, "jump_Å": 1.9, "through": "2 Si, 4 Ta", "top_eV": 2.5}]}}}, "cell 2": {"search": "On the potential, 220 starts, 100 shakes of the lower sites and 698 rough paths gave sites at 162 places over 1 Å apart, and 77 saddles. No saddles were found to join 11 of the paths that were refined, which count by their highest points. In its further search for the lowest site, 1008 starts had the guest in a host atom's place, and that atom in a hole beside it.", "solution_energy_eV": {"r²SCAN": -0.66, "PBEsol": -0.38, "RPBE": -0.52}, "activation_energy_of_permeation_eV": {"r²SCAN": 2.32, "PBEsol": 2.19, "RPBE": 2.18}, "activation_energy_of_diffusion_eV": {"r²SCAN": 2.98, "PBEsol": 2.56, "RPBE": 2.7}, "r²SCAN": {"lowest_site": {"neighbours_Å": "Ta 2.16, Ta 2.19, Ta 2.21, Ta 2.21, Ta 2.26, Ta 2.76", "charge_e": -1.9, "cell's_moment_μB": {"with_the_guest": 0.0, "glass_alone": 0.0}, "wavenumbers_per_cm": "396, 608, 658", "partial_volume_Å³": 6.5, "estimated_change_at_a_relaxed_volume_eV": -0.05, "host's_largest_move_Å": "N 3.14", "without_the_guest": "the glass relaxes to another state, at +0.87 eV on the searches' settings", "atoms_near": "Ta -0.73 1.77 -1.01; Ta 1.65 0.15 -1.43; Ta 1.29 -1.54 0.91; Ta -1.40 -0.61 1.60; Ta 0.73 1.46 1.56; Ta -2.19 -0.78 -1.48; Si -0.37 -2.68 -0.89; N -0.70 0.73 2.90; N -0.38 -2.19 2.13; N 0.87 1.90 -2.37; N -3.06 -0.88 0.47; N -2.74 1.27 -1.21; Si 0.05 -1.31 -2.98; N 2.84 -1.63 -0.65"}, "highest_saddle": {"neighbours_Å": "Si 1.91, Ta 2.11, Ta 2.15, Ta 2.33, Ta 2.53", "charge_e": -1.75, "cell's_moment_μB": {"with_the_guest": 0.0, "glass_alone": 0.0}, "wavenumbers_per_cm": "180, 536, 627", "partial_volume_Å³": 4.0, "estimated_change_at_a_relaxed_volume_eV": -0.02, "host's_largest_move_Å": "N 0.17", "without_the_guest": "the glass relaxes back", "atoms_near": "Si -1.72 -0.75 0.34; Ta 0.43 -0.57 1.99; Ta 0.11 -1.10 -1.84; Ta 1.31 1.89 0.37; N -0.40 2.27 -0.81; Ta -1.62 1.71 0.93; Si 1.79 -1.98 0.05; N 0.20 1.71 2.12; Ta -2.04 1.01 -1.69; Si 2.22 0.37 -2.04; Ta -0.55 -3.25 0.35"}, "total_energies_over_the_lowest_site's_on_the_searches'_settings_eV": {"an_even_sample_of_the_places": [["2 Si, 4 Ta", 1.67], ["2 Si, 4 Ta", 1.59], ["2 Si, 4 Ta", 2.27], ["2 Si, 3 Ta", 2.28], ["2 Si, 2 Ta", 2.38], ["1 Si, 4 Ta", 2.85], ["2 Si, 3 Ta", 3.28], ["1 N, 1 Si, 3 Ta", 3.8], ["1 N, 4 Ta", 3.89], ["2 N, 4 Ta", 5.13]], "one_period_of_the_chain": [{"from": "1 Si, 5 Ta", "site_eV": 2.85, "jump_Å": 1.6, "through": "1 Si, 4 Ta", "converged_saddle_eV": 2.9}, {"from": "2 Si, 3 Ta", "site_eV": 1.96, "jump_Å": 2.5, "through": "1 Si, 3 Ta", "top_eV": 2.65}, {"from": "4 Ta", "site_eV": 1.1, "jump_Å": 0.4, "saddle": "none on the potential"}, {"from": "4 Ta", "site_eV": 0.96, "jump_Å": 1.7, "through": "4 Ta", "top_eV": 2.42}, {"from": "1 Si, 5 Ta", "site_eV": 2.26, "jump_Å": 2.0, "through": "1 Si, 3 Ta", "top_eV": 2.78}, {"from": "2 Si, 2 Ta", "site_eV": 2.38, "jump_Å": 0.4, "through": "2 Si, 2 Ta", "top_eV": 2.66}, {"from": "3 Si, 2 Ta", "site_eV": 2.65, "jump_Å": 1.2, "through": "3 Si, 3 Ta", "top_eV": 3.05}, {"from": "2 Si, 3 Ta", "site_eV": 3.08, "jump_Å": 1.3, "through": "2 Si, 3 Ta", "top_eV": 3.07}, {"from": "2 Si, 4 Ta", "site_eV": 1.75, "jump_Å": 2.1, "through": "1 Si, 3 Ta", "top_eV": 2.84}, {"from": "1 Si, 5 Ta", "site_eV": 0.94, "jump_Å": 0.1, "through": "1 Si, 5 Ta", "top_eV": 0.94}, {"from": "1 Si, 5 Ta", "site_eV": 0.84, "jump_Å": 1.5, "through": "1 Si, 3 Ta", "top_eV": 1.95}, {"from": "1 Si, 4 Ta", "site_eV": 1.81, "jump_Å": 2.0, "through": "1 Si, 3 Ta", "top_eV": 2.78}, {"from": "2 Si, 3 Ta", "site_eV": 2.33, "jump_Å": 1.6, "through": "2 Si, 3 Ta", "top_eV": 2.74}, {"from": "1 Si, 4 Ta", "site_eV": 1.66, "jump_Å": 0.4, "saddle": "none on the potential"}, {"from": "1 Si, 5 Ta", "site_eV": 1.51, "jump_Å": 2.4, "through": "1 Si, 3 Ta", "rough_path's_top_eV": 2.57}, {"from": "1 Si, 5 Ta", "site_eV": 1.52, "jump_Å": 2.8, "through": "1 Si, 3 Ta", "rough_path's_top_eV": 2.62}, {"from": "2 Si, 4 Ta", "site_eV": 1.88, "jump_Å": 2.0, "through": "1 Si, 4 Ta", "top_eV": 3.08}, {"from": "1 Si, 3 Ta", "site_eV": 2.21, "jump_Å": 1.3, "through": "1 Si, 3 Ta", "top_eV": 2.33}, {"from": "2 Si, 4 Ta", "site_eV": 1.38, "jump_Å": 0.2, "through": "2 Si, 4 Ta", "top_eV": 2.0}, {"from": "2 Si, 4 Ta", "site_eV": 1.67, "jump_Å": 1.5, "through": "2 Si, 3 Ta", "top_eV": 3.06}, {"from": "2 Si, 4 Ta", "site_eV": 2.89, "jump_Å": 0.1, "saddle": "none on the potential"}, {"from": "2 Si, 4 Ta", "site_eV": 2.83, "jump_Å": 1.8, "through": "1 Si, 3 Ta", "top_eV": 2.91}, {"from": "1 Si, 5 Ta", "site_eV": 1.82, "jump_Å": 1.8, "through": "1 Si, 4 Ta", "top_eV": 2.59}, {"from": "1 Si, 4 Ta", "site_eV": 2.46, "jump_Å": 0.1, "saddle": "none on the potential"}, {"from": "2 Si, 4 Ta", "site_eV": 2.44, "jump_Å": 1.5, "through": "1 Si, 3 Ta", "top_eV": 2.66}, {"from": "2 Si, 4 Ta", "site_eV": 1.89, "jump_Å": 0.1, "through": "2 Si, 4 Ta", "top_eV": 2.39}, {"from": "2 Si, 4 Ta", "site_eV": 1.79, "jump_Å": 1.3, "through": "2 Si, 3 Ta", "top_eV": 2.23}, {"from": "2 Si, 4 Ta", "site_eV": 1.91, "jump_Å": 2.3, "through": "1 Si, 3 Ta", "rough_path's_top_eV": 2.92}, {"from": "1 Si, 5 Ta", "site_eV": 1.89, "jump_Å": 1.6, "through": "3 Ta", "converged_saddle_eV": 2.78}, {"from": "1 Si, 4 Ta", "site_eV": 2.13, "jump_Å": 0.6, "saddle": "none on the potential"}, {"from": "1 Si, 4 Ta", "site_eV": 2.94, "jump_Å": 0.7, "through": "1 Si, 4 Ta", "top_eV": 3.04}, {"from": "1 Si, 4 Ta", "site_eV": 2.57, "jump_Å": 1.4, "through": "1 Si, 4 Ta", "top_eV": 2.94}]}}}, "cell 3": {"search": "On the potential, 220 starts, 100 shakes of the lower sites and 302 rough paths gave sites at 159 places over 1 Å apart, and 49 saddles. No saddles were found to join 8 of the paths that were refined, which count by their highest points. In its further search for the lowest site, 1009 starts had the guest in a host atom's place, and that atom in a hole beside it.", "solution_energy_eV": {"r²SCAN": -0.38, "PBEsol": -0.43, "RPBE": -0.27}, "activation_energy_of_permeation_eV": {"r²SCAN": 2.17, "PBEsol": 2.17, "RPBE": 2.0}, "activation_energy_of_diffusion_eV": {"r²SCAN": 2.55, "PBEsol": 2.6, "RPBE": 2.27}, "r²SCAN": {"lowest_site": {"neighbours_Å": "Ta 2.06, Ta 2.09, Ta 2.23, Ta 2.31, Ta 2.36, Ta 2.44", "charge_e": -1.84, "cell's_moment_μB": {"with_the_guest": 0.0, "glass_alone": 0.0}, "wavenumbers_per_cm": "416, 498, 823", "partial_volume_Å³": 1.3, "estimated_change_at_a_relaxed_volume_eV": -0.01, "host's_largest_move_Å": "N 2.14", "without_the_guest": "the glass relaxes to another state, at +0.12 eV on the searches' settings", "atoms_near": "Ta -1.19 -0.73 -1.51; Ta 1.15 0.56 1.65; Ta 1.48 0.76 -1.48; Ta -0.86 2.13 0.28; Ta 1.38 -1.91 -0.17; Ta -0.82 -1.76 1.47; N 2.42 1.66 0.11; N -2.60 -0.85 1.10; N -0.63 1.82 2.29; N 0.42 -0.87 3.04"}, "highest_saddle": {"neighbours_Å": "Si 1.89, Si 1.90, Ta 2.12, Ta 2.17, Ta 2.34", "charge_e": -2.23, "cell's_moment_μB": {"with_the_guest": 0.0, "glass_alone": 0.0}, "wavenumbers_per_cm": "251, 645, 703", "partial_volume_Å³": 8.9, "estimated_change_at_a_relaxed_volume_eV": -0.07, "host's_largest_move_Å": "Si 0.71", "without_the_guest": "the glass relaxes back", "atoms_near": "Si -0.52 -0.37 -1.78; Si -1.23 -1.06 0.98; Ta 1.85 0.20 1.01; Ta -0.76 1.48 1.39; Ta 0.81 1.92 -1.06; N 2.28 0.46 -0.99; Ta 0.44 -2.61 -0.70; Ta -2.30 1.50 -1.41; Si 0.52 -2.46 1.79; N 0.30 3.17 0.53; Ta 1.85 -0.53 -2.79"}, "total_energies_over_the_lowest_site's_on_the_searches'_settings_eV": {"an_even_sample_of_the_places": [["5 Ta", 1.69], ["1 Si, 4 Ta", 1.66], ["2 Si, 3 Ta", 2.05], ["2 Si, 4 Ta", 2.33], ["2 Si, 4 Ta", 2.14], ["2 Si, 4 Ta", 2.29], ["1 N, 3 Ta", 3.2], ["1 N, 4 Ta", 3.19], ["1 N, 4 Ta", 3.9], ["1 N, 2 Si, 3 Ta", 4.0]], "one_period_of_the_chain": [{"from": "3 Si, 3 Ta", "site_eV": 2.42, "jump_Å": 1.6, "through": "2 Si, 3 Ta", "converged_saddle_eV": 2.54}, {"from": "2 Si, 4 Ta", "site_eV": 1.97, "jump_Å": 1.6, "through": "2 Si, 4 Ta", "top_eV": 2.71}, {"from": "2 Si, 4 Ta", "site_eV": 1.91, "jump_Å": 2.1, "through": "1 Si, 3 Ta", "top_eV": 2.38}, {"from": "3 Si, 3 Ta", "site_eV": 1.66, "jump_Å": 1.6, "through": "1 Si, 3 Ta", "top_eV": 2.4}, {"from": "1 Si, 4 Ta", "site_eV": 1.96, "jump_Å": 1.1, "through": "1 Si, 5 Ta", "top_eV": 2.62}, {"from": "1 Si, 4 Ta", "site_eV": 2.68, "jump_Å": 1.8, "through": "2 Si, 3 Ta", "top_eV": 2.64}, {"from": "1 Si, 4 Ta", "site_eV": 1.51, "jump_Å": 1.9, "through": "1 Si, 4 Ta", "top_eV": 2.58}, {"from": "1 Si, 4 Ta", "site_eV": 2.19, "jump_Å": 2.0, "through": "1 Si, 3 Ta", "rough_path's_top_eV": 2.34}, {"from": "1 Si, 4 Ta", "site_eV": 2.19, "jump_Å": 0.9, "through": "1 Si, 3 Ta", "top_eV": 2.33}, {"from": "2 Si, 3 Ta", "site_eV": 1.85, "jump_Å": 1.9, "through": "1 Si, 3 Ta", "top_eV": 2.01}, {"from": "1 Si, 5 Ta", "site_eV": 0.61, "jump_Å": 2.1, "through": "1 Si, 3 Ta", "top_eV": 1.9}, {"from": "2 Si, 4 Ta", "site_eV": 1.68, "jump_Å": 0.3, "through": "2 Si, 4 Ta", "top_eV": 1.97}, {"from": "2 Si, 4 Ta", "site_eV": 1.9, "jump_Å": 0.2, "saddle": "none on the potential"}, {"from": "2 Si, 4 Ta", "site_eV": 2.1, "jump_Å": 1.7, "through": "3 Si, 2 Ta", "top_eV": 2.49}]}}}}, "doubts": ["Some of these results are doubtful; see the notes after them."], "notes_on_the_results": {"doubts": ["In cell 2, the guest at another site set off a fall of the glass's own, of 0.24 eV in r²SCAN on the searches' settings, so this cell isn't fully settled. Counted from that lower glass, the site was less deep. That glass's own saddles weren't calculated, so the activation energies are unsure by about as much as the fall.", "In cell 2, at the lowest site one of the host's N atoms has moved 3.1 Å, to another place. The search can miss lower sites of that sort, and the way to this one wasn't calculated.", "In cell 3, at the lowest site one of the host's N atoms has moved 2.1 Å, to another place. The search can miss lower sites of that sort, and the way to this one wasn't calculated."]}, "run_times": ["r²SCAN relaxation of the glass alone, in VASP, 3 runs (110 atoms): 394 to 551 s each on 16 vCPUs (AMD EPYC, Intel Xeon).", "a map of the guest's sites and hops on the learned potential PET-MAD-S 1.6, 3 runs (111 atoms): 2,051 to 4,522 s each on 32 vCPUs (AMD EPYC, Intel Xeon).", "r²SCAN single points, relaxations and vibrations at the guest's sites, in VASP, 6 runs (111 atoms): 603 to 2,318 s each on 32 vCPUs (AMD EPYC, Intel Xeon).", "final r²SCAN single point without spin, in VASP, 14 runs (110 to 111 atoms): 729 to 1,333 s each on 32 vCPUs (AMD EPYC, Intel Xeon).", "final r²SCAN single point with spin, in VASP, 3 runs (110 atoms): 1,264 to 1,967 s each on 32 vCPUs (AMD EPYC, Intel Xeon).", "r²SCAN single points with and without spin, in VASP, 11 runs (110 to 111 atoms): 358 to 696 s each on 16 vCPUs (AMD EPYC, Intel Xeon).", "final PBEsol single point without spin, in VASP, 14 runs (110 to 111 atoms): 260 to 541 s each on 32 vCPUs (AMD EPYC, Intel Xeon).", "final RPBE single point without spin, in VASP, 14 runs (110 to 111 atoms): 323 to 647 s each on 32 vCPUs (AMD EPYC, Intel Xeon).", "r²SCAN relaxation of the glass with its guest taken out, in VASP, 17 runs (110 atoms): 382 to 1,057 s each on 16 vCPUs (AMD EPYC, Intel Xeon).", "r²SCAN single points, saddles and vibrations along the guest's chains of hops, in VASP, 3 runs (111 atoms): 4,729 to 10,263 s each on 32 vCPUs (AMD EPYC, Intel Xeon).", "the guest in the host's atoms' places, on the learned potential PET-MAD-S 1.6, 3 runs (111 atoms): 919 to 1,305 s each on 32 vCPUs (AMD EPYC, Intel Xeon).", "r²SCAN single points of the guest's gas or crystal, in VASP (2 atoms): 66 s on 16 vCPUs (AMD EPYC).", "PBEsol single points of the guest's gas or crystal, in VASP (2 atoms): 42 s on 16 vCPUs (AMD EPYC).", "RPBE single points of the guest's gas or crystal, in VASP (2 atoms): 51 s on 16 vCPUs (AMD EPYC)."]}